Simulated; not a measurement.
{"formula": "ScFeIn5", "space_group": "P4/mmm", "property": "plasma frequency and Fermi velocity", "method": {"name": "r²SCAN", "program": "The DFT code and BoltzTraP2 26.3.1", "known_error": "In our tests on 28 metals, its plasma frequencies missed the measured ones by 13% in the median and were mostly too high, most of all in the magnets Fe and FeSn, at 1.7 and 2.6 times the measured."}, "notes": ["BoltzTraP2 interpolated the bands from 444 irreducible k-points. The sums over the Fermi surface are at 300 K, without spin–orbit coupling. The plasma frequency is Drude's, unscreened. All electrons are taken to have one mean free path λ, which isn't calculated. Correlations that make electrons heavier are left out.", "These are the figures of the magnetic order that is given, and can change much with that order.", "The remaining notes are on the crystal's structure and ground state.", "r²SCAN puts the magnetic metals Cr, Fe and Co too low in energy beside many of their compounds, so one that has been made can seem unstable, most of all where that element is among its competing phases.", "r²SCAN can give a metal moments that are too large, or that the real one lacks, and can choose the wrong order."], "values": {"plasma_frequency_eV": 2.8, "rms_fermi_velocity_1e5_m_per_s": 4.62, "resistivity_times_mean_free_path_1e-16_ohm_m2": 31.6, "lowest_plasma_frequency_eV": 2.54, "highest_plasma_frequency_eV": 3.26, "resistivity_times_mean_free_path_along_best_axis_1e-16_ohm_m2": 23.2, "resistivity_times_mean_free_path_along_worst_axis_1e-16_ohm_m2": 38.6}, "structure": {"cell": {"a": 4.543, "c": 7.379}, "sites": [["Sc", "1a", 0, 0, 0], ["Fe", "1b", 0, 0, 0.5], ["In", "1c", 0.5, 0.5, 0], ["In", "4i", 0, 0.5, 0.298]], "relaxed_in": "r²SCAN", "starting_structure": "a calculated one from the Alexandria database"}, "ground_state": {"method": "r²SCAN", "program": "dft", "energy_above_hull_meV_per_atom": 43, "magnetic_order": "antiferromagnetic"}, "notes_on_the_results": {"notes": ["The plasma frequency is 2.54 eV in the ab plane and 3.26 along c, with a root mean square of 2.80. On their own k-mesh, these sums have 0.31 states per eV and atom at the Fermi level.", "The resistivity times λ is 38.6 × 10⁻¹⁶ Ω m² in the ab plane and 23.2 along c, with a harmonic mean of 31.6."]}, "run_times": {"this_property": ["r²SCAN single point with band energies, 7 runs (14 atoms, 288 k-points, spin-polarised): from 19 s (bands at 34 k-points) to 80 s (bands at 320 k-points) on 16 vCPUs (AMD EPYC), summing to 5.3 min.", "BoltzTraP2, band interpolation and Boltzmann transport, 4 runs (14 atoms, 14 bands): from 3 s (34 irreducible k-points) to 7 s (444 irreducible k-points) on 4 vCPUs (Intel Xeon), summing to 19 s.", "Together these used 86 vCPU-minutes."]}}